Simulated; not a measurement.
{"series": "Quadrupole couplings: single H atoms in oxygen vacancies in amorphous In–Ga–Zn oxides with Ga:Zn = 1:3", "what_changes": "In's share of the cations, and the rate of cooling where the members' names differ in it", "about": "These values are gathered from the members' own records, and the series may have further members that aren't given here. A pair of members is compared in the methods that have both. The methods disagree on it if two put it in opposite orders, each by more than any stated margin, and it's otherwise too close to tell if one is within that margin. Signs are counted likewise. A percentage is null where the mean size is within the margin. Agreement between methods doesn't show that they're right.", "quantities": [{"quantity": "the mean over a film of the size of ²H's C_Q at an H on metal at charge +1, in MHz", "methods_and_checks": ["Plane-wave PAW DFT in VASP 6.6.1, with the potentials In_d, Ga_d_GW, Zn, O and H, at 450 eV, in a periodic amorphous cell of about 72 metal atoms, made self-consistent at the one k-point (¼, ¼, ¼). Each run begins with a rough one in PBEsol, which in a charged cell gives a BRMIX warning, as it starts from neutral atoms. Every run is a single point at a structure that r²SCAN relaxed in our DFT code, in a cell that a learned potential had quenched. A defect's structure is a minimum from a search about one site. It needn't be the lowest there, nor its charge the stable one. The cell has one defect for about 100 O, and a uniform background cancels any charge. Its O are matched to the perfect film's by the least movement, which also names any vacant site, and a distance from the defect is from the nearest of that site and its H. r²SCAN and LAK are meta-GGAs, and HSE06 is a screened hybrid. A quadrupole coupling, as NMR sees it, is C_Q = eQV_zz/h, where V_zz is the largest principal value in size of the electric field gradient at the nucleus, with the atoms at rest and no spin. η is that tensor's asymmetry, from 0 to 1, and near 1 the sign of C_Q means little. Q is 2.85783 for ²H, −25.58 for ¹⁷O, 772 for ¹¹⁵In, 107 for ⁷¹Ga and 122 for ⁶⁷Zn, in mb (Pyykkö, Mol. Phys. 116, 1328, 2018), the last good to 8%. The cores are frozen, so their polarisation is left out. The atoms described are any H, any hydroxyl's O, the nearest metal to any H on metal and, where electrons are trapped, the nearby metal or pair of metals whose spheres gain most s electrons in r²SCAN. Beside an H, those must also match the metals that hold the electrons in our DFT code. If that leaves no O or no metal, the most changed one is added, which is that within 4 Å whose 1s level the defect moves most, up or down. In, Ga and Zn count as bonded to O within 2.65, 2.35 and 2.5 Å, and to H within 2.45, 2.2 and 2.25, and H to O within 1.3. Against PySCF's r²SCAN with all electrons in 11 small molecules, the gradients at In, Ga and Zn were on average 10 to 12% too small with the usual potentials, and 2 to 4% with semicore ones, which free the next s and p shells. With either they were about 4% too small at O, and 3% too large at H. In four cells of amorphous InGaZnO₄, semicore potentials raised In's by 10%, Ga's by 9% and Zn's by 4%. No value here is corrected for that. In five defects' cells with the usual potentials, a cutoff of 600 eV or four k-points moved an element's in r²SCAN by under 1% on average. No larger cell was tried, and no second code has repeated a film. Against seven measured couplings of Zn, Ga and O in crystalline oxides and hydroxides, r²SCAN's median miss was 20%, which misses our bar of 15%, LAK's 20% and HSE06's 18%. r²SCAN's were 20 to 26% too small at three Ga, 43% at the one Zn, and up to 17% too large at three O. With semicore potentials, which we tried afterwards, its median miss was 18%. We found none at In or H, or in a film. Sites with no such form, which can be most of them, give no value. Two sites that lead to one form count once, and a quantity is over those that have it in all its methods. The methods share their atoms, so they can agree on a difference that is only the sample's scatter."], "members": [{"member": "In:Ga:Zn = 2:1:3, cooled at 10 K/ps", "note": "Over 21 values, with a standard error of about 0.003. In 2, the form leaves a lasting rearrangement of the film.", "r²SCAN": 0.051, "LAK": 0.052, "HSE06": 0.052}, {"member": "In:Ga:Zn = 5:1:3, cooled at 10 K/ps", "note": "Over 18 values, with a standard error of about 0.002. In 2, the form relaxes to another structure in HSE06. In 2, the form leaves a lasting rearrangement of the film.", "r²SCAN": 0.054, "LAK": 0.056, "HSE06": 0.056}], "agreement": {"margin": 0.004, "all methods": {"on_each_member's_sign": {"agree": 2, "disagree": 0}, "on_each_pair's_order": {"agree": 0, "disagree": 0, "too_close_to_tell": 1}}, "LAK against r²SCAN": {"on_each_member's_sign": {"agree": 2, "disagree": 0}, "on_each_pair's_order": {"agree": 0, "disagree": 0, "too_close_to_tell": 1}, "mean_difference": 0.0015, "mean_absolute_difference_as_percent_of_the_mean_size": 2.9, "mean_absolute_difference_in_changes_between_members_as_percent_of_their_mean_size": null}, "HSE06 against r²SCAN": {"on_each_member's_sign": {"agree": 2, "disagree": 0}, "on_each_pair's_order": {"agree": 0, "disagree": 0, "too_close_to_tell": 1}, "mean_difference": 0.0015, "mean_absolute_difference_as_percent_of_the_mean_size": 2.9, "mean_absolute_difference_in_changes_between_members_as_percent_of_their_mean_size": null}}}, {"quantity": "the mean over a film of the size of ²H's C_Q at an H on metal at charge −1 (with two electrons trapped on metals), in MHz", "methods_and_checks": ["Plane-wave PAW DFT in VASP 6.6.1, with the potentials In_d, Ga_d_GW, Zn, O and H, at 450 eV, in a periodic amorphous cell of about 72 metal atoms, made self-consistent at the one k-point (¼, ¼, ¼). Each run begins with a rough one in PBEsol, which in a charged cell gives a BRMIX warning, as it starts from neutral atoms. Every run is a single point at a structure that r²SCAN relaxed in our DFT code, in a cell that a learned potential had quenched. A defect's structure is a minimum from a search about one site. It needn't be the lowest there, nor its charge the stable one. The cell has one defect for about 100 O, and a uniform background cancels any charge. Its O are matched to the perfect film's by the least movement, which also names any vacant site, and a distance from the defect is from the nearest of that site and its H. r²SCAN and LAK are meta-GGAs, and HSE06 is a screened hybrid. A quadrupole coupling, as NMR sees it, is C_Q = eQV_zz/h, where V_zz is the largest principal value in size of the electric field gradient at the nucleus, with the atoms at rest and no spin. η is that tensor's asymmetry, from 0 to 1, and near 1 the sign of C_Q means little. Q is 2.85783 for ²H, −25.58 for ¹⁷O, 772 for ¹¹⁵In, 107 for ⁷¹Ga and 122 for ⁶⁷Zn, in mb (Pyykkö, Mol. Phys. 116, 1328, 2018), the last good to 8%. The cores are frozen, so their polarisation is left out. The atoms described are any H, any hydroxyl's O, the nearest metal to any H on metal and, where electrons are trapped, the nearby metal or pair of metals whose spheres gain most s electrons in r²SCAN. Beside an H, those must also match the metals that hold the electrons in our DFT code. If that leaves no O or no metal, the most changed one is added, which is that within 4 Å whose 1s level the defect moves most, up or down. In, Ga and Zn count as bonded to O within 2.65, 2.35 and 2.5 Å, and to H within 2.45, 2.2 and 2.25, and H to O within 1.3. Against PySCF's r²SCAN with all electrons in 11 small molecules, the gradients at In, Ga and Zn were on average 10 to 12% too small with the usual potentials, and 2 to 4% with semicore ones, which free the next s and p shells. With either they were about 4% too small at O, and 3% too large at H. In four cells of amorphous InGaZnO₄, semicore potentials raised In's by 10%, Ga's by 9% and Zn's by 4%. No value here is corrected for that. In five defects' cells with the usual potentials, a cutoff of 600 eV or four k-points moved an element's in r²SCAN by under 1% on average. No larger cell was tried, and no second code has repeated a film. Against seven measured couplings of Zn, Ga and O in crystalline oxides and hydroxides, r²SCAN's median miss was 20%, which misses our bar of 15%, LAK's 20% and HSE06's 18%. r²SCAN's were 20 to 26% too small at three Ga, 43% at the one Zn, and up to 17% too large at three O. With semicore potentials, which we tried afterwards, its median miss was 18%. We found none at In or H, or in a film. Sites with no such form, which can be most of them, give no value. Two sites that lead to one form count once, and a quantity is over those that have it in all its methods. The methods share their atoms, so they can agree on a difference that is only the sample's scatter."], "members": [{"member": "In:Ga:Zn = 2:1:3, cooled at 10 K/ps", "note": "Over 25 values, with a standard error of about 0.003. In 7, the form leaves a lasting rearrangement of the film. In 11, the form lies over another that a wider search found at its site. In 25, the form is of a sort that in HSE06 is almost never as stable as charge +1, except in Ga-rich films with no In. In 19, the form is shallow in r²SCAN, and may ionise in a larger cell. In 3, the form relaxes to another structure in HSE06.", "r²SCAN": 0.055, "LAK": 0.057, "HSE06": 0.057}, {"member": "In:Ga:Zn = 5:1:3, cooled at 10 K/ps", "note": "Over 18 values, with a standard error of about 0.004. In 15, the form is shallow in r²SCAN, and may ionise in a larger cell. In 13, the form lies over another that a wider search found at its site. In 18, the form is of a sort that in HSE06 is almost never as stable as charge +1, except in Ga-rich films with no In.", "r²SCAN": 0.056, "LAK": 0.058, "HSE06": 0.058}], "agreement": {"margin": 0.005, "all methods": {"on_each_member's_sign": {"agree": 2, "disagree": 0}, "on_each_pair's_order": {"agree": 0, "disagree": 0, "too_close_to_tell": 1}}, "LAK against r²SCAN": {"on_each_member's_sign": {"agree": 2, "disagree": 0}, "on_each_pair's_order": {"agree": 0, "disagree": 0, "too_close_to_tell": 1}, "mean_difference": 0.002, "mean_absolute_difference_as_percent_of_the_mean_size": 3.6, "mean_absolute_difference_in_changes_between_members_as_percent_of_their_mean_size": null}, "HSE06 against r²SCAN": {"on_each_member's_sign": {"agree": 2, "disagree": 0}, "on_each_pair's_order": {"agree": 0, "disagree": 0, "too_close_to_tell": 1}, "mean_difference": 0.002, "mean_absolute_difference_as_percent_of_the_mean_size": 3.6, "mean_absolute_difference_in_changes_between_members_as_percent_of_their_mean_size": null}}}, {"quantity": "the mean over a film of the size of ¹¹⁵In's C_Q at a metal with a share of the trapped electrons at charge −1 (with two electrons trapped on metals), in MHz", "methods_and_checks": ["Plane-wave PAW DFT in VASP 6.6.1, with the potentials In_d, Ga_d_GW, Zn, O and H, at 450 eV, in a periodic amorphous cell of about 72 metal atoms, made self-consistent at the one k-point (¼, ¼, ¼). Each run begins with a rough one in PBEsol, which in a charged cell gives a BRMIX warning, as it starts from neutral atoms. Every run is a single point at a structure that r²SCAN relaxed in our DFT code, in a cell that a learned potential had quenched. A defect's structure is a minimum from a search about one site. It needn't be the lowest there, nor its charge the stable one. The cell has one defect for about 100 O, and a uniform background cancels any charge. Its O are matched to the perfect film's by the least movement, which also names any vacant site, and a distance from the defect is from the nearest of that site and its H. r²SCAN and LAK are meta-GGAs, and HSE06 is a screened hybrid. A quadrupole coupling, as NMR sees it, is C_Q = eQV_zz/h, where V_zz is the largest principal value in size of the electric field gradient at the nucleus, with the atoms at rest and no spin. η is that tensor's asymmetry, from 0 to 1, and near 1 the sign of C_Q means little. Q is 2.85783 for ²H, −25.58 for ¹⁷O, 772 for ¹¹⁵In, 107 for ⁷¹Ga and 122 for ⁶⁷Zn, in mb (Pyykkö, Mol. Phys. 116, 1328, 2018), the last good to 8%. The cores are frozen, so their polarisation is left out. The atoms described are any H, any hydroxyl's O, the nearest metal to any H on metal and, where electrons are trapped, the nearby metal or pair of metals whose spheres gain most s electrons in r²SCAN. Beside an H, those must also match the metals that hold the electrons in our DFT code. If that leaves no O or no metal, the most changed one is added, which is that within 4 Å whose 1s level the defect moves most, up or down. In, Ga and Zn count as bonded to O within 2.65, 2.35 and 2.5 Å, and to H within 2.45, 2.2 and 2.25, and H to O within 1.3. Against PySCF's r²SCAN with all electrons in 11 small molecules, the gradients at In, Ga and Zn were on average 10 to 12% too small with the usual potentials, and 2 to 4% with semicore ones, which free the next s and p shells. With either they were about 4% too small at O, and 3% too large at H. In four cells of amorphous InGaZnO₄, semicore potentials raised In's by 10%, Ga's by 9% and Zn's by 4%. No value here is corrected for that. In five defects' cells with the usual potentials, a cutoff of 600 eV or four k-points moved an element's in r²SCAN by under 1% on average. No larger cell was tried, and no second code has repeated a film. Against seven measured couplings of Zn, Ga and O in crystalline oxides and hydroxides, r²SCAN's median miss was 20%, which misses our bar of 15%, LAK's 20% and HSE06's 18%. r²SCAN's were 20 to 26% too small at three Ga, 43% at the one Zn, and up to 17% too large at three O. With semicore potentials, which we tried afterwards, its median miss was 18%. We found none at In or H, or in a film. Sites with no such form, which can be most of them, give no value. Two sites that lead to one form count once, and a quantity is over those that have it in all its methods. The methods share their atoms, so they can agree on a difference that is only the sample's scatter."], "members": [{"member": "In:Ga:Zn = 2:1:3, cooled at 10 K/ps", "note": "Over 27 values, with a standard error of about 20. In 9, the form leaves a lasting rearrangement of the film. In 8, the form lies over another that a wider search found at its site. In 27, the form is of a sort that in HSE06 is almost never as stable as charge +1, except in Ga-rich films with no In. In 19, the form is shallow in r²SCAN, and may ionise in a larger cell. In 5, the form relaxes to another structure in HSE06.", "r²SCAN": 314.0, "LAK": 324.0, "HSE06": 334.0}, {"member": "In:Ga:Zn = 5:1:3, cooled at 10 K/ps", "note": "Over 30 values, with a standard error of about 16. In 25, the form is shallow in r²SCAN, and may ionise in a larger cell. In 23, the form lies over another that a wider search found at its site. In 30, the form is of a sort that in HSE06 is almost never as stable as charge +1, except in Ga-rich films with no In.", "r²SCAN": 249.0, "LAK": 257.0, "HSE06": 265.0}], "agreement": {"margin": 29.0, "all methods": {"on_each_member's_sign": {"agree": 2, "disagree": 0}, "on_each_pair's_order": {"agree": 1, "disagree": 0}}, "LAK against r²SCAN": {"on_each_member's_sign": {"agree": 2, "disagree": 0}, "on_each_pair's_order": {"agree": 1, "disagree": 0}, "mean_difference": 9.0, "mean_absolute_difference_as_percent_of_the_mean_size": 3.2, "mean_absolute_difference_in_changes_between_members_as_percent_of_their_mean_size": 3.1}, "HSE06 against r²SCAN": {"on_each_member's_sign": {"agree": 2, "disagree": 0}, "on_each_pair's_order": {"agree": 1, "disagree": 0}, "mean_difference": 18.0, "mean_absolute_difference_as_percent_of_the_mean_size": 6.4, "mean_absolute_difference_in_changes_between_members_as_percent_of_their_mean_size": 6.2}}}, {"quantity": "the mean over a film of the size of ¹¹⁵In's C_Q at the nearest metal to an H on metal at charge +1, in MHz", "methods_and_checks": ["Plane-wave PAW DFT in VASP 6.6.1, with the potentials In_d, Ga_d_GW, Zn, O and H, at 450 eV, in a periodic amorphous cell of about 72 metal atoms, made self-consistent at the one k-point (¼, ¼, ¼). Each run begins with a rough one in PBEsol, which in a charged cell gives a BRMIX warning, as it starts from neutral atoms. Every run is a single point at a structure that r²SCAN relaxed in our DFT code, in a cell that a learned potential had quenched. A defect's structure is a minimum from a search about one site. It needn't be the lowest there, nor its charge the stable one. The cell has one defect for about 100 O, and a uniform background cancels any charge. Its O are matched to the perfect film's by the least movement, which also names any vacant site, and a distance from the defect is from the nearest of that site and its H. r²SCAN and LAK are meta-GGAs, and HSE06 is a screened hybrid. A quadrupole coupling, as NMR sees it, is C_Q = eQV_zz/h, where V_zz is the largest principal value in size of the electric field gradient at the nucleus, with the atoms at rest and no spin. η is that tensor's asymmetry, from 0 to 1, and near 1 the sign of C_Q means little. Q is 2.85783 for ²H, −25.58 for ¹⁷O, 772 for ¹¹⁵In, 107 for ⁷¹Ga and 122 for ⁶⁷Zn, in mb (Pyykkö, Mol. Phys. 116, 1328, 2018), the last good to 8%. The cores are frozen, so their polarisation is left out. The atoms described are any H, any hydroxyl's O, the nearest metal to any H on metal and, where electrons are trapped, the nearby metal or pair of metals whose spheres gain most s electrons in r²SCAN. Beside an H, those must also match the metals that hold the electrons in our DFT code. If that leaves no O or no metal, the most changed one is added, which is that within 4 Å whose 1s level the defect moves most, up or down. In, Ga and Zn count as bonded to O within 2.65, 2.35 and 2.5 Å, and to H within 2.45, 2.2 and 2.25, and H to O within 1.3. Against PySCF's r²SCAN with all electrons in 11 small molecules, the gradients at In, Ga and Zn were on average 10 to 12% too small with the usual potentials, and 2 to 4% with semicore ones, which free the next s and p shells. With either they were about 4% too small at O, and 3% too large at H. In four cells of amorphous InGaZnO₄, semicore potentials raised In's by 10%, Ga's by 9% and Zn's by 4%. No value here is corrected for that. In five defects' cells with the usual potentials, a cutoff of 600 eV or four k-points moved an element's in r²SCAN by under 1% on average. No larger cell was tried, and no second code has repeated a film. Against seven measured couplings of Zn, Ga and O in crystalline oxides and hydroxides, r²SCAN's median miss was 20%, which misses our bar of 15%, LAK's 20% and HSE06's 18%. r²SCAN's were 20 to 26% too small at three Ga, 43% at the one Zn, and up to 17% too large at three O. With semicore potentials, which we tried afterwards, its median miss was 18%. We found none at In or H, or in a film. Sites with no such form, which can be most of them, give no value. Two sites that lead to one form count once, and a quantity is over those that have it in all its methods. The methods share their atoms, so they can agree on a difference that is only the sample's scatter."], "members": [{"member": "In:Ga:Zn = 2:1:3, cooled at 10 K/ps", "note": "Over 7 values, with a standard error of about 38. In 1, the form leaves a lasting rearrangement of the film.", "r²SCAN": 221.0, "LAK": 220.0, "HSE06": 232.0}, {"member": "In:Ga:Zn = 5:1:3, cooled at 10 K/ps", "note": "Over 7 values, with a standard error of about 27. In 2, the form relaxes to another structure in HSE06. In 1, the form leaves a lasting rearrangement of the film.", "r²SCAN": 216.0, "LAK": 214.0, "HSE06": 226.0}], "agreement": {"margin": 54.0, "all methods": {"on_each_member's_sign": {"agree": 2, "disagree": 0}, "on_each_pair's_order": {"agree": 0, "disagree": 0, "too_close_to_tell": 1}}, "LAK against r²SCAN": {"on_each_member's_sign": {"agree": 2, "disagree": 0}, "on_each_pair's_order": {"agree": 0, "disagree": 0, "too_close_to_tell": 1}, "mean_difference": -1.5, "mean_absolute_difference_as_percent_of_the_mean_size": 0.7, "mean_absolute_difference_in_changes_between_members_as_percent_of_their_mean_size": null}, "HSE06 against r²SCAN": {"on_each_member's_sign": {"agree": 2, "disagree": 0}, "on_each_pair's_order": {"agree": 0, "disagree": 0, "too_close_to_tell": 1}, "mean_difference": 10.5, "mean_absolute_difference_as_percent_of_the_mean_size": 4.8, "mean_absolute_difference_in_changes_between_members_as_percent_of_their_mean_size": null}}}, {"quantity": "the mean over a film of the size of ¹¹⁵In's C_Q at the nearest metal to an H on metal at charge −1 (with two electrons trapped on metals), in MHz", "methods_and_checks": ["Plane-wave PAW DFT in VASP 6.6.1, with the potentials In_d, Ga_d_GW, Zn, O and H, at 450 eV, in a periodic amorphous cell of about 72 metal atoms, made self-consistent at the one k-point (¼, ¼, ¼). Each run begins with a rough one in PBEsol, which in a charged cell gives a BRMIX warning, as it starts from neutral atoms. Every run is a single point at a structure that r²SCAN relaxed in our DFT code, in a cell that a learned potential had quenched. A defect's structure is a minimum from a search about one site. It needn't be the lowest there, nor its charge the stable one. The cell has one defect for about 100 O, and a uniform background cancels any charge. Its O are matched to the perfect film's by the least movement, which also names any vacant site, and a distance from the defect is from the nearest of that site and its H. r²SCAN and LAK are meta-GGAs, and HSE06 is a screened hybrid. A quadrupole coupling, as NMR sees it, is C_Q = eQV_zz/h, where V_zz is the largest principal value in size of the electric field gradient at the nucleus, with the atoms at rest and no spin. η is that tensor's asymmetry, from 0 to 1, and near 1 the sign of C_Q means little. Q is 2.85783 for ²H, −25.58 for ¹⁷O, 772 for ¹¹⁵In, 107 for ⁷¹Ga and 122 for ⁶⁷Zn, in mb (Pyykkö, Mol. Phys. 116, 1328, 2018), the last good to 8%. The cores are frozen, so their polarisation is left out. The atoms described are any H, any hydroxyl's O, the nearest metal to any H on metal and, where electrons are trapped, the nearby metal or pair of metals whose spheres gain most s electrons in r²SCAN. Beside an H, those must also match the metals that hold the electrons in our DFT code. If that leaves no O or no metal, the most changed one is added, which is that within 4 Å whose 1s level the defect moves most, up or down. In, Ga and Zn count as bonded to O within 2.65, 2.35 and 2.5 Å, and to H within 2.45, 2.2 and 2.25, and H to O within 1.3. Against PySCF's r²SCAN with all electrons in 11 small molecules, the gradients at In, Ga and Zn were on average 10 to 12% too small with the usual potentials, and 2 to 4% with semicore ones, which free the next s and p shells. With either they were about 4% too small at O, and 3% too large at H. In four cells of amorphous InGaZnO₄, semicore potentials raised In's by 10%, Ga's by 9% and Zn's by 4%. No value here is corrected for that. In five defects' cells with the usual potentials, a cutoff of 600 eV or four k-points moved an element's in r²SCAN by under 1% on average. No larger cell was tried, and no second code has repeated a film. Against seven measured couplings of Zn, Ga and O in crystalline oxides and hydroxides, r²SCAN's median miss was 20%, which misses our bar of 15%, LAK's 20% and HSE06's 18%. r²SCAN's were 20 to 26% too small at three Ga, 43% at the one Zn, and up to 17% too large at three O. With semicore potentials, which we tried afterwards, its median miss was 18%. We found none at In or H, or in a film. Sites with no such form, which can be most of them, give no value. Two sites that lead to one form count once, and a quantity is over those that have it in all its methods. The methods share their atoms, so they can agree on a difference that is only the sample's scatter."], "members": [{"member": "In:Ga:Zn = 2:1:3, cooled at 10 K/ps", "note": "Over 8 values, with a standard error of about 29. In 6, the form is shallow in r²SCAN, and may ionise in a larger cell. In 8, the form is of a sort that in HSE06 is almost never as stable as charge +1, except in Ga-rich films with no In. In 1, the form relaxes to another structure in HSE06. In 2, the form leaves a lasting rearrangement of the film. In 4, the form lies over another that a wider search found at its site.", "r²SCAN": 243.0, "LAK": 243.0, "HSE06": 255.0}, {"member": "In:Ga:Zn = 5:1:3, cooled at 10 K/ps", "note": "Over 5 values, with a standard error of about 32. In 4, the form is shallow in r²SCAN, and may ionise in a larger cell. In 5, the form is of a sort that in HSE06 is almost never as stable as charge +1, except in Ga-rich films with no In. In 2, the form lies over another that a wider search found at its site.", "r²SCAN": 257.0, "LAK": 256.0, "HSE06": 271.0}], "agreement": {"margin": 45.0, "all methods": {"on_each_member's_sign": {"agree": 2, "disagree": 0}, "on_each_pair's_order": {"agree": 0, "disagree": 0, "too_close_to_tell": 1}}, "LAK against r²SCAN": {"on_each_member's_sign": {"agree": 2, "disagree": 0}, "on_each_pair's_order": {"agree": 0, "disagree": 0, "too_close_to_tell": 1}, "mean_difference": -0.5, "mean_absolute_difference_as_percent_of_the_mean_size": 0.2, "mean_absolute_difference_in_changes_between_members_as_percent_of_their_mean_size": null}, "HSE06 against r²SCAN": {"on_each_member's_sign": {"agree": 2, "disagree": 0}, "on_each_pair's_order": {"agree": 0, "disagree": 0, "too_close_to_tell": 1}, "mean_difference": 13.0, "mean_absolute_difference_as_percent_of_the_mean_size": 5.2, "mean_absolute_difference_in_changes_between_members_as_percent_of_their_mean_size": null}}}, {"quantity": "the mean over a film of the size of ¹⁷O's C_Q at the most changed O within 4 Å at charge +1, in MHz", "methods_and_checks": ["Plane-wave PAW DFT in VASP 6.6.1, with the potentials In_d, Ga_d_GW, Zn, O and H, at 450 eV, in a periodic amorphous cell of about 72 metal atoms, made self-consistent at the one k-point (¼, ¼, ¼). Each run begins with a rough one in PBEsol, which in a charged cell gives a BRMIX warning, as it starts from neutral atoms. Every run is a single point at a structure that r²SCAN relaxed in our DFT code, in a cell that a learned potential had quenched. A defect's structure is a minimum from a search about one site. It needn't be the lowest there, nor its charge the stable one. The cell has one defect for about 100 O, and a uniform background cancels any charge. Its O are matched to the perfect film's by the least movement, which also names any vacant site, and a distance from the defect is from the nearest of that site and its H. r²SCAN and LAK are meta-GGAs, and HSE06 is a screened hybrid. A quadrupole coupling, as NMR sees it, is C_Q = eQV_zz/h, where V_zz is the largest principal value in size of the electric field gradient at the nucleus, with the atoms at rest and no spin. η is that tensor's asymmetry, from 0 to 1, and near 1 the sign of C_Q means little. Q is 2.85783 for ²H, −25.58 for ¹⁷O, 772 for ¹¹⁵In, 107 for ⁷¹Ga and 122 for ⁶⁷Zn, in mb (Pyykkö, Mol. Phys. 116, 1328, 2018), the last good to 8%. The cores are frozen, so their polarisation is left out. The atoms described are any H, any hydroxyl's O, the nearest metal to any H on metal and, where electrons are trapped, the nearby metal or pair of metals whose spheres gain most s electrons in r²SCAN. Beside an H, those must also match the metals that hold the electrons in our DFT code. If that leaves no O or no metal, the most changed one is added, which is that within 4 Å whose 1s level the defect moves most, up or down. In, Ga and Zn count as bonded to O within 2.65, 2.35 and 2.5 Å, and to H within 2.45, 2.2 and 2.25, and H to O within 1.3. Against PySCF's r²SCAN with all electrons in 11 small molecules, the gradients at In, Ga and Zn were on average 10 to 12% too small with the usual potentials, and 2 to 4% with semicore ones, which free the next s and p shells. With either they were about 4% too small at O, and 3% too large at H. In four cells of amorphous InGaZnO₄, semicore potentials raised In's by 10%, Ga's by 9% and Zn's by 4%. No value here is corrected for that. In five defects' cells with the usual potentials, a cutoff of 600 eV or four k-points moved an element's in r²SCAN by under 1% on average. No larger cell was tried, and no second code has repeated a film. Against seven measured couplings of Zn, Ga and O in crystalline oxides and hydroxides, r²SCAN's median miss was 20%, which misses our bar of 15%, LAK's 20% and HSE06's 18%. r²SCAN's were 20 to 26% too small at three Ga, 43% at the one Zn, and up to 17% too large at three O. With semicore potentials, which we tried afterwards, its median miss was 18%. We found none at In or H, or in a film. Sites with no such form, which can be most of them, give no value. Two sites that lead to one form count once, and a quantity is over those that have it in all its methods. The methods share their atoms, so they can agree on a difference that is only the sample's scatter."], "members": [{"member": "In:Ga:Zn = 2:1:3, cooled at 10 K/ps", "note": "Over 21 values, with a standard error of about 0.29. In 2, the form leaves a lasting rearrangement of the film.", "r²SCAN": 2.79, "LAK": 2.62, "HSE06": 2.93}, {"member": "In:Ga:Zn = 5:1:3, cooled at 10 K/ps", "note": "Over 18 values, with a standard error of about 0.31. In 2, the form relaxes to another structure in HSE06. In 2, the form leaves a lasting rearrangement of the film.", "r²SCAN": 3.34, "LAK": 3.14, "HSE06": 3.47}], "agreement": {"margin": 0.44, "all methods": {"on_each_member's_sign": {"agree": 2, "disagree": 0}, "on_each_pair's_order": {"agree": 1, "disagree": 0}}, "LAK against r²SCAN": {"on_each_member's_sign": {"agree": 2, "disagree": 0}, "on_each_pair's_order": {"agree": 1, "disagree": 0}, "mean_difference": -0.185, "mean_absolute_difference_as_percent_of_the_mean_size": 6.0, "mean_absolute_difference_in_changes_between_members_as_percent_of_their_mean_size": 5.5}, "HSE06 against r²SCAN": {"on_each_member's_sign": {"agree": 2, "disagree": 0}, "on_each_pair's_order": {"agree": 1, "disagree": 0}, "mean_difference": 0.135, "mean_absolute_difference_as_percent_of_the_mean_size": 4.4, "mean_absolute_difference_in_changes_between_members_as_percent_of_their_mean_size": 1.8}}}, {"quantity": "the mean over a film of the size of ¹⁷O's C_Q at the most changed O within 4 Å at charge −1 (with two electrons trapped on metals), in MHz", "methods_and_checks": ["Plane-wave PAW DFT in VASP 6.6.1, with the potentials In_d, Ga_d_GW, Zn, O and H, at 450 eV, in a periodic amorphous cell of about 72 metal atoms, made self-consistent at the one k-point (¼, ¼, ¼). Each run begins with a rough one in PBEsol, which in a charged cell gives a BRMIX warning, as it starts from neutral atoms. Every run is a single point at a structure that r²SCAN relaxed in our DFT code, in a cell that a learned potential had quenched. A defect's structure is a minimum from a search about one site. It needn't be the lowest there, nor its charge the stable one. The cell has one defect for about 100 O, and a uniform background cancels any charge. Its O are matched to the perfect film's by the least movement, which also names any vacant site, and a distance from the defect is from the nearest of that site and its H. r²SCAN and LAK are meta-GGAs, and HSE06 is a screened hybrid. A quadrupole coupling, as NMR sees it, is C_Q = eQV_zz/h, where V_zz is the largest principal value in size of the electric field gradient at the nucleus, with the atoms at rest and no spin. η is that tensor's asymmetry, from 0 to 1, and near 1 the sign of C_Q means little. Q is 2.85783 for ²H, −25.58 for ¹⁷O, 772 for ¹¹⁵In, 107 for ⁷¹Ga and 122 for ⁶⁷Zn, in mb (Pyykkö, Mol. Phys. 116, 1328, 2018), the last good to 8%. The cores are frozen, so their polarisation is left out. The atoms described are any H, any hydroxyl's O, the nearest metal to any H on metal and, where electrons are trapped, the nearby metal or pair of metals whose spheres gain most s electrons in r²SCAN. Beside an H, those must also match the metals that hold the electrons in our DFT code. If that leaves no O or no metal, the most changed one is added, which is that within 4 Å whose 1s level the defect moves most, up or down. In, Ga and Zn count as bonded to O within 2.65, 2.35 and 2.5 Å, and to H within 2.45, 2.2 and 2.25, and H to O within 1.3. Against PySCF's r²SCAN with all electrons in 11 small molecules, the gradients at In, Ga and Zn were on average 10 to 12% too small with the usual potentials, and 2 to 4% with semicore ones, which free the next s and p shells. With either they were about 4% too small at O, and 3% too large at H. In four cells of amorphous InGaZnO₄, semicore potentials raised In's by 10%, Ga's by 9% and Zn's by 4%. No value here is corrected for that. In five defects' cells with the usual potentials, a cutoff of 600 eV or four k-points moved an element's in r²SCAN by under 1% on average. No larger cell was tried, and no second code has repeated a film. Against seven measured couplings of Zn, Ga and O in crystalline oxides and hydroxides, r²SCAN's median miss was 20%, which misses our bar of 15%, LAK's 20% and HSE06's 18%. r²SCAN's were 20 to 26% too small at three Ga, 43% at the one Zn, and up to 17% too large at three O. With semicore potentials, which we tried afterwards, its median miss was 18%. We found none at In or H, or in a film. Sites with no such form, which can be most of them, give no value. Two sites that lead to one form count once, and a quantity is over those that have it in all its methods. The methods share their atoms, so they can agree on a difference that is only the sample's scatter."], "members": [{"member": "In:Ga:Zn = 2:1:3, cooled at 10 K/ps", "note": "Over 25 values, with a standard error of about 0.25. In 7, the form leaves a lasting rearrangement of the film. In 11, the form lies over another that a wider search found at its site. In 25, the form is of a sort that in HSE06 is almost never as stable as charge +1, except in Ga-rich films with no In. In 19, the form is shallow in r²SCAN, and may ionise in a larger cell. In 3, the form relaxes to another structure in HSE06.", "r²SCAN": 3.39, "LAK": 3.17, "HSE06": 3.54}, {"member": "In:Ga:Zn = 5:1:3, cooled at 10 K/ps", "note": "Over 18 values, with a standard error of about 0.29. In 15, the form is shallow in r²SCAN, and may ionise in a larger cell. In 13, the form lies over another that a wider search found at its site. In 18, the form is of a sort that in HSE06 is almost never as stable as charge +1, except in Ga-rich films with no In.", "r²SCAN": 3.6, "LAK": 3.35, "HSE06": 3.75}], "agreement": {"margin": 0.41, "all methods": {"on_each_member's_sign": {"agree": 2, "disagree": 0}, "on_each_pair's_order": {"agree": 0, "disagree": 0, "too_close_to_tell": 1}}, "LAK against r²SCAN": {"on_each_member's_sign": {"agree": 2, "disagree": 0}, "on_each_pair's_order": {"agree": 0, "disagree": 0, "too_close_to_tell": 1}, "mean_difference": -0.235, "mean_absolute_difference_as_percent_of_the_mean_size": 6.7, "mean_absolute_difference_in_changes_between_members_as_percent_of_their_mean_size": null}, "HSE06 against r²SCAN": {"on_each_member's_sign": {"agree": 2, "disagree": 0}, "on_each_pair's_order": {"agree": 0, "disagree": 0, "too_close_to_tell": 1}, "mean_difference": 0.15, "mean_absolute_difference_as_percent_of_the_mean_size": 4.3, "mean_absolute_difference_in_changes_between_members_as_percent_of_their_mean_size": null}}}, {"quantity": "the mean over a film of the size of ⁶⁷Zn's C_Q at the nearest metal to an H on metal at charge +1, in MHz", "methods_and_checks": ["Plane-wave PAW DFT in VASP 6.6.1, with the potentials In_d, Ga_d_GW, Zn, O and H, at 450 eV, in a periodic amorphous cell of about 72 metal atoms, made self-consistent at the one k-point (¼, ¼, ¼). Each run begins with a rough one in PBEsol, which in a charged cell gives a BRMIX warning, as it starts from neutral atoms. Every run is a single point at a structure that r²SCAN relaxed in our DFT code, in a cell that a learned potential had quenched. A defect's structure is a minimum from a search about one site. It needn't be the lowest there, nor its charge the stable one. The cell has one defect for about 100 O, and a uniform background cancels any charge. Its O are matched to the perfect film's by the least movement, which also names any vacant site, and a distance from the defect is from the nearest of that site and its H. r²SCAN and LAK are meta-GGAs, and HSE06 is a screened hybrid. A quadrupole coupling, as NMR sees it, is C_Q = eQV_zz/h, where V_zz is the largest principal value in size of the electric field gradient at the nucleus, with the atoms at rest and no spin. η is that tensor's asymmetry, from 0 to 1, and near 1 the sign of C_Q means little. Q is 2.85783 for ²H, −25.58 for ¹⁷O, 772 for ¹¹⁵In, 107 for ⁷¹Ga and 122 for ⁶⁷Zn, in mb (Pyykkö, Mol. Phys. 116, 1328, 2018), the last good to 8%. The cores are frozen, so their polarisation is left out. The atoms described are any H, any hydroxyl's O, the nearest metal to any H on metal and, where electrons are trapped, the nearby metal or pair of metals whose spheres gain most s electrons in r²SCAN. Beside an H, those must also match the metals that hold the electrons in our DFT code. If that leaves no O or no metal, the most changed one is added, which is that within 4 Å whose 1s level the defect moves most, up or down. In, Ga and Zn count as bonded to O within 2.65, 2.35 and 2.5 Å, and to H within 2.45, 2.2 and 2.25, and H to O within 1.3. Against PySCF's r²SCAN with all electrons in 11 small molecules, the gradients at In, Ga and Zn were on average 10 to 12% too small with the usual potentials, and 2 to 4% with semicore ones, which free the next s and p shells. With either they were about 4% too small at O, and 3% too large at H. In four cells of amorphous InGaZnO₄, semicore potentials raised In's by 10%, Ga's by 9% and Zn's by 4%. No value here is corrected for that. In five defects' cells with the usual potentials, a cutoff of 600 eV or four k-points moved an element's in r²SCAN by under 1% on average. No larger cell was tried, and no second code has repeated a film. Against seven measured couplings of Zn, Ga and O in crystalline oxides and hydroxides, r²SCAN's median miss was 20%, which misses our bar of 15%, LAK's 20% and HSE06's 18%. r²SCAN's were 20 to 26% too small at three Ga, 43% at the one Zn, and up to 17% too large at three O. With semicore potentials, which we tried afterwards, its median miss was 18%. We found none at In or H, or in a film. Sites with no such form, which can be most of them, give no value. Two sites that lead to one form count once, and a quantity is over those that have it in all its methods. The methods share their atoms, so they can agree on a difference that is only the sample's scatter."], "members": [{"member": "In:Ga:Zn = 2:1:3, cooled at 10 K/ps", "note": "Over 10 values, with a standard error of about 2.2. In 1, the form leaves a lasting rearrangement of the film.", "r²SCAN": 19.4, "LAK": 19.7, "HSE06": 20.1}, {"member": "In:Ga:Zn = 5:1:3, cooled at 10 K/ps", "note": "Over 6 values, with a standard error of about 4.0. In 1, the form leaves a lasting rearrangement of the film.", "r²SCAN": 20.4, "LAK": 20.8, "HSE06": 21.0}], "agreement": {"margin": 5.6, "all methods": {"on_each_member's_sign": {"agree": 2, "disagree": 0}, "on_each_pair's_order": {"agree": 0, "disagree": 0, "too_close_to_tell": 1}}, "LAK against r²SCAN": {"on_each_member's_sign": {"agree": 2, "disagree": 0}, "on_each_pair's_order": {"agree": 0, "disagree": 0, "too_close_to_tell": 1}, "mean_difference": 0.35, "mean_absolute_difference_as_percent_of_the_mean_size": 1.8, "mean_absolute_difference_in_changes_between_members_as_percent_of_their_mean_size": null}, "HSE06 against r²SCAN": {"on_each_member's_sign": {"agree": 2, "disagree": 0}, "on_each_pair's_order": {"agree": 0, "disagree": 0, "too_close_to_tell": 1}, "mean_difference": 0.65, "mean_absolute_difference_as_percent_of_the_mean_size": 3.3, "mean_absolute_difference_in_changes_between_members_as_percent_of_their_mean_size": null}}}, {"quantity": "the mean over a film of the size of ⁶⁷Zn's C_Q at the nearest metal to an H on metal at charge −1 (with two electrons trapped on metals), in MHz", "methods_and_checks": ["Plane-wave PAW DFT in VASP 6.6.1, with the potentials In_d, Ga_d_GW, Zn, O and H, at 450 eV, in a periodic amorphous cell of about 72 metal atoms, made self-consistent at the one k-point (¼, ¼, ¼). Each run begins with a rough one in PBEsol, which in a charged cell gives a BRMIX warning, as it starts from neutral atoms. Every run is a single point at a structure that r²SCAN relaxed in our DFT code, in a cell that a learned potential had quenched. A defect's structure is a minimum from a search about one site. It needn't be the lowest there, nor its charge the stable one. The cell has one defect for about 100 O, and a uniform background cancels any charge. Its O are matched to the perfect film's by the least movement, which also names any vacant site, and a distance from the defect is from the nearest of that site and its H. r²SCAN and LAK are meta-GGAs, and HSE06 is a screened hybrid. A quadrupole coupling, as NMR sees it, is C_Q = eQV_zz/h, where V_zz is the largest principal value in size of the electric field gradient at the nucleus, with the atoms at rest and no spin. η is that tensor's asymmetry, from 0 to 1, and near 1 the sign of C_Q means little. Q is 2.85783 for ²H, −25.58 for ¹⁷O, 772 for ¹¹⁵In, 107 for ⁷¹Ga and 122 for ⁶⁷Zn, in mb (Pyykkö, Mol. Phys. 116, 1328, 2018), the last good to 8%. The cores are frozen, so their polarisation is left out. The atoms described are any H, any hydroxyl's O, the nearest metal to any H on metal and, where electrons are trapped, the nearby metal or pair of metals whose spheres gain most s electrons in r²SCAN. Beside an H, those must also match the metals that hold the electrons in our DFT code. If that leaves no O or no metal, the most changed one is added, which is that within 4 Å whose 1s level the defect moves most, up or down. In, Ga and Zn count as bonded to O within 2.65, 2.35 and 2.5 Å, and to H within 2.45, 2.2 and 2.25, and H to O within 1.3. Against PySCF's r²SCAN with all electrons in 11 small molecules, the gradients at In, Ga and Zn were on average 10 to 12% too small with the usual potentials, and 2 to 4% with semicore ones, which free the next s and p shells. With either they were about 4% too small at O, and 3% too large at H. In four cells of amorphous InGaZnO₄, semicore potentials raised In's by 10%, Ga's by 9% and Zn's by 4%. No value here is corrected for that. In five defects' cells with the usual potentials, a cutoff of 600 eV or four k-points moved an element's in r²SCAN by under 1% on average. No larger cell was tried, and no second code has repeated a film. Against seven measured couplings of Zn, Ga and O in crystalline oxides and hydroxides, r²SCAN's median miss was 20%, which misses our bar of 15%, LAK's 20% and HSE06's 18%. r²SCAN's were 20 to 26% too small at three Ga, 43% at the one Zn, and up to 17% too large at three O. With semicore potentials, which we tried afterwards, its median miss was 18%. We found none at In or H, or in a film. Sites with no such form, which can be most of them, give no value. Two sites that lead to one form count once, and a quantity is over those that have it in all its methods. The methods share their atoms, so they can agree on a difference that is only the sample's scatter."], "members": [{"member": "In:Ga:Zn = 2:1:3, cooled at 10 K/ps", "note": "Over 12 values, with a standard error of about 2.3. In 3, the form leaves a lasting rearrangement of the film. In 5, the form lies over another that a wider search found at its site. In 12, the form is of a sort that in HSE06 is almost never as stable as charge +1, except in Ga-rich films with no In. In 9, the form is shallow in r²SCAN, and may ionise in a larger cell. In 1, the form relaxes to another structure in HSE06.", "r²SCAN": 23.3, "LAK": 23.8, "HSE06": 24.1}, {"member": "In:Ga:Zn = 5:1:3, cooled at 10 K/ps", "note": "Over 10 values, with a standard error of about 1.4. In 8, the form is shallow in r²SCAN, and may ionise in a larger cell. In 8, the form lies over another that a wider search found at its site. In 10, the form is of a sort that in HSE06 is almost never as stable as charge +1, except in Ga-rich films with no In.", "r²SCAN": 14.9, "LAK": 15.1, "HSE06": 15.2}], "agreement": {"margin": 3.3, "all methods": {"on_each_member's_sign": {"agree": 2, "disagree": 0}, "on_each_pair's_order": {"agree": 1, "disagree": 0}}, "LAK against r²SCAN": {"on_each_member's_sign": {"agree": 2, "disagree": 0}, "on_each_pair's_order": {"agree": 1, "disagree": 0}, "mean_difference": 0.35, "mean_absolute_difference_as_percent_of_the_mean_size": 1.8, "mean_absolute_difference_in_changes_between_members_as_percent_of_their_mean_size": 3.6}, "HSE06 against r²SCAN": {"on_each_member's_sign": {"agree": 2, "disagree": 0}, "on_each_pair's_order": {"agree": 1, "disagree": 0}, "mean_difference": 0.55, "mean_absolute_difference_as_percent_of_the_mean_size": 2.9, "mean_absolute_difference_in_changes_between_members_as_percent_of_their_mean_size": 6.0}}}, {"quantity": "the mean over a film of the size of ⁷¹Ga's C_Q at a metal with a share of the trapped electrons at charge −1 (with two electrons trapped on metals), in MHz", "methods_and_checks": ["Plane-wave PAW DFT in VASP 6.6.1, with the potentials In_d, Ga_d_GW, Zn, O and H, at 450 eV, in a periodic amorphous cell of about 72 metal atoms, made self-consistent at the one k-point (¼, ¼, ¼). Each run begins with a rough one in PBEsol, which in a charged cell gives a BRMIX warning, as it starts from neutral atoms. Every run is a single point at a structure that r²SCAN relaxed in our DFT code, in a cell that a learned potential had quenched. A defect's structure is a minimum from a search about one site. It needn't be the lowest there, nor its charge the stable one. The cell has one defect for about 100 O, and a uniform background cancels any charge. Its O are matched to the perfect film's by the least movement, which also names any vacant site, and a distance from the defect is from the nearest of that site and its H. r²SCAN and LAK are meta-GGAs, and HSE06 is a screened hybrid. A quadrupole coupling, as NMR sees it, is C_Q = eQV_zz/h, where V_zz is the largest principal value in size of the electric field gradient at the nucleus, with the atoms at rest and no spin. η is that tensor's asymmetry, from 0 to 1, and near 1 the sign of C_Q means little. Q is 2.85783 for ²H, −25.58 for ¹⁷O, 772 for ¹¹⁵In, 107 for ⁷¹Ga and 122 for ⁶⁷Zn, in mb (Pyykkö, Mol. Phys. 116, 1328, 2018), the last good to 8%. The cores are frozen, so their polarisation is left out. The atoms described are any H, any hydroxyl's O, the nearest metal to any H on metal and, where electrons are trapped, the nearby metal or pair of metals whose spheres gain most s electrons in r²SCAN. Beside an H, those must also match the metals that hold the electrons in our DFT code. If that leaves no O or no metal, the most changed one is added, which is that within 4 Å whose 1s level the defect moves most, up or down. In, Ga and Zn count as bonded to O within 2.65, 2.35 and 2.5 Å, and to H within 2.45, 2.2 and 2.25, and H to O within 1.3. Against PySCF's r²SCAN with all electrons in 11 small molecules, the gradients at In, Ga and Zn were on average 10 to 12% too small with the usual potentials, and 2 to 4% with semicore ones, which free the next s and p shells. With either they were about 4% too small at O, and 3% too large at H. In four cells of amorphous InGaZnO₄, semicore potentials raised In's by 10%, Ga's by 9% and Zn's by 4%. No value here is corrected for that. In five defects' cells with the usual potentials, a cutoff of 600 eV or four k-points moved an element's in r²SCAN by under 1% on average. No larger cell was tried, and no second code has repeated a film. Against seven measured couplings of Zn, Ga and O in crystalline oxides and hydroxides, r²SCAN's median miss was 20%, which misses our bar of 15%, LAK's 20% and HSE06's 18%. r²SCAN's were 20 to 26% too small at three Ga, 43% at the one Zn, and up to 17% too large at three O. With semicore potentials, which we tried afterwards, its median miss was 18%. We found none at In or H, or in a film. Sites with no such form, which can be most of them, give no value. Two sites that lead to one form count once, and a quantity is over those that have it in all its methods. The methods share their atoms, so they can agree on a difference that is only the sample's scatter."], "members": [{"member": "In:Ga:Zn = 2:1:3, cooled at 10 K/ps", "note": "Over 6 values, with a standard error of about 1.8. In 1, the form leaves a lasting rearrangement of the film. In 5, the form lies over another that a wider search found at its site. In 6, the form is of a sort that in HSE06 is almost never as stable as charge +1, except in Ga-rich films with no In. In 4, the form is shallow in r²SCAN, and may ionise in a larger cell.", "r²SCAN": 18.7, "LAK": 19.4, "HSE06": 19.4}, {"member": "In:Ga:Zn = 5:1:3, cooled at 10 K/ps", "note": "Over 4 values, with a standard error of about 1.2. In 3, the form is shallow in r²SCAN, and may ionise in a larger cell. In 2, the form lies over another that a wider search found at its site. In 4, the form is of a sort that in HSE06 is almost never as stable as charge +1, except in Ga-rich films with no In.", "r²SCAN": 16.2, "LAK": 16.4, "HSE06": 16.8}], "agreement": {"margin": 2.5, "all methods": {"on_each_member's_sign": {"agree": 2, "disagree": 0}, "on_each_pair's_order": {"agree": 0, "disagree": 0, "too_close_to_tell": 1}}, "LAK against r²SCAN": {"on_each_member's_sign": {"agree": 2, "disagree": 0}, "on_each_pair's_order": {"agree": 0, "disagree": 0, "too_close_to_tell": 1}, "mean_difference": 0.45, "mean_absolute_difference_as_percent_of_the_mean_size": 2.6, "mean_absolute_difference_in_changes_between_members_as_percent_of_their_mean_size": null}, "HSE06 against r²SCAN": {"on_each_member's_sign": {"agree": 2, "disagree": 0}, "on_each_pair's_order": {"agree": 0, "disagree": 0, "too_close_to_tell": 1}, "mean_difference": 0.65, "mean_absolute_difference_as_percent_of_the_mean_size": 3.7, "mean_absolute_difference_in_changes_between_members_as_percent_of_their_mean_size": null}}}, {"quantity": "the mean over a film of the size of ⁷¹Ga's C_Q at the nearest metal to an H on metal at charge +1, in MHz", "methods_and_checks": ["Plane-wave PAW DFT in VASP 6.6.1, with the potentials In_d, Ga_d_GW, Zn, O and H, at 450 eV, in a periodic amorphous cell of about 72 metal atoms, made self-consistent at the one k-point (¼, ¼, ¼). Each run begins with a rough one in PBEsol, which in a charged cell gives a BRMIX warning, as it starts from neutral atoms. Every run is a single point at a structure that r²SCAN relaxed in our DFT code, in a cell that a learned potential had quenched. A defect's structure is a minimum from a search about one site. It needn't be the lowest there, nor its charge the stable one. The cell has one defect for about 100 O, and a uniform background cancels any charge. Its O are matched to the perfect film's by the least movement, which also names any vacant site, and a distance from the defect is from the nearest of that site and its H. r²SCAN and LAK are meta-GGAs, and HSE06 is a screened hybrid. A quadrupole coupling, as NMR sees it, is C_Q = eQV_zz/h, where V_zz is the largest principal value in size of the electric field gradient at the nucleus, with the atoms at rest and no spin. η is that tensor's asymmetry, from 0 to 1, and near 1 the sign of C_Q means little. Q is 2.85783 for ²H, −25.58 for ¹⁷O, 772 for ¹¹⁵In, 107 for ⁷¹Ga and 122 for ⁶⁷Zn, in mb (Pyykkö, Mol. Phys. 116, 1328, 2018), the last good to 8%. The cores are frozen, so their polarisation is left out. The atoms described are any H, any hydroxyl's O, the nearest metal to any H on metal and, where electrons are trapped, the nearby metal or pair of metals whose spheres gain most s electrons in r²SCAN. Beside an H, those must also match the metals that hold the electrons in our DFT code. If that leaves no O or no metal, the most changed one is added, which is that within 4 Å whose 1s level the defect moves most, up or down. In, Ga and Zn count as bonded to O within 2.65, 2.35 and 2.5 Å, and to H within 2.45, 2.2 and 2.25, and H to O within 1.3. Against PySCF's r²SCAN with all electrons in 11 small molecules, the gradients at In, Ga and Zn were on average 10 to 12% too small with the usual potentials, and 2 to 4% with semicore ones, which free the next s and p shells. With either they were about 4% too small at O, and 3% too large at H. In four cells of amorphous InGaZnO₄, semicore potentials raised In's by 10%, Ga's by 9% and Zn's by 4%. No value here is corrected for that. In five defects' cells with the usual potentials, a cutoff of 600 eV or four k-points moved an element's in r²SCAN by under 1% on average. No larger cell was tried, and no second code has repeated a film. Against seven measured couplings of Zn, Ga and O in crystalline oxides and hydroxides, r²SCAN's median miss was 20%, which misses our bar of 15%, LAK's 20% and HSE06's 18%. r²SCAN's were 20 to 26% too small at three Ga, 43% at the one Zn, and up to 17% too large at three O. With semicore potentials, which we tried afterwards, its median miss was 18%. We found none at In or H, or in a film. Sites with no such form, which can be most of them, give no value. Two sites that lead to one form count once, and a quantity is over those that have it in all its methods. The methods share their atoms, so they can agree on a difference that is only the sample's scatter."], "members": [{"member": "In:Ga:Zn = 2:1:3, cooled at 10 K/ps", "note": "Over 4 values, with a standard error of about 3.9.", "r²SCAN": 17.1, "LAK": 17.2, "HSE06": 17.8}, {"member": "In:Ga:Zn = 5:1:3, cooled at 10 K/ps", "note": "Over 5 values, with a standard error of about 2.8.", "r²SCAN": 16.5, "LAK": 16.5, "HSE06": 17.3}], "agreement": {"margin": 5.6, "all methods": {"on_each_member's_sign": {"agree": 2, "disagree": 0}, "on_each_pair's_order": {"agree": 0, "disagree": 0, "too_close_to_tell": 1}}, "LAK against r²SCAN": {"on_each_member's_sign": {"agree": 2, "disagree": 0}, "on_each_pair's_order": {"agree": 0, "disagree": 0, "too_close_to_tell": 1}, "mean_difference": 0.05, "mean_absolute_difference_as_percent_of_the_mean_size": 0.3, "mean_absolute_difference_in_changes_between_members_as_percent_of_their_mean_size": null}, "HSE06 against r²SCAN": {"on_each_member's_sign": {"agree": 2, "disagree": 0}, "on_each_pair's_order": {"agree": 0, "disagree": 0, "too_close_to_tell": 1}, "mean_difference": 0.75, "mean_absolute_difference_as_percent_of_the_mean_size": 4.5, "mean_absolute_difference_in_changes_between_members_as_percent_of_their_mean_size": null}}}]}